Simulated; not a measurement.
{"formula": "ScNiRhPt", "space_group": "Pmmm", "property": "Bader charges", "method": {"name": "r²SCAN, with Bader's analysis of the density", "program": "our DFT code", "known_error": "In our tests on over 100 crystals, our DFT code's and VASP's mean charges of an element differed by 0.01 e in the median, and by about 0.3 e at most, in perchlorates, where our DFT code's match a calculation with all the electrons."}, "notes": ["A Bader charge is not an oxidation state: in a salt it's usually smaller, and in an alloy it also counts how the atoms share the space.", "Our own script averages the atoms' charges, and gives any maximum of the density on a bond between two like atoms of a non-metal or metalloid to those atoms.", "Electrons between the atoms, as in an electride, count as an atom's unless the density has a maximum there.", "The values leave out spin–orbit coupling.", "The remaining notes are on the crystal's structure and ground state.", "r²SCAN can give a metal moments that are too large, or that the real one lacks, and can choose the wrong order."], "structure": {"cell": {"a": 3.734, "b": 3.877, "c": 3.995}, "sites": [["Sc", "1a", 0, 0, 0], ["Ni", "1g", 0, 0.5, 0.5], ["Rh", "1f", 0.5, 0.5, 0], ["Pt", "1d", 0.5, 0, 0.5]], "relaxed_in": "r²SCAN", "starting_structure": "a calculated one from the Alexandria database"}, "values": {"mean_charges_e": {"Sc": 1.62, "Ni": -0.01, "Rh": -0.59, "Pt": -1.02}, "mean_basin_volumes_Å3": {"Sc": 9.2, "Ni": 12.2, "Rh": 17.0, "Pt": 19.5}}, "ground_state": {"method": "r²SCAN", "program": "our DFT code", "energy_above_hull_meV_per_atom": 4, "magnetic_order": "ferromagnetic"}, "run_times": {"this_property": ["Our DFT code, r²SCAN single point with Bader charges (4 atoms, 3,640 k-points, spin-polarised): 48 s on 16 vCPUs (AMD EPYC)."]}}